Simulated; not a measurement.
{"material": "amorphous Hf₆₇Zr₂₅Zn₈ oxide", "nominal_atomic_percent": {"Hf": 22.95, "O": 65.75, "Zn": 2.74, "Zr": 8.56}, "how_its_cells_were_made": "The learned potential PET-MAD-S 1.6 cooled 6 melts of about 100 atoms (starting temperature 4100 to 4500 K) at 90 to 99 K/ps, with its pressure corrected to DFT's, to 45% of their starting temperature, and then to 300 K in a few ps. VASP, in r²SCAN+rVV10 without spin, then relaxed each glass's atoms and volume at 0 K. Springs kept the hot anions from pairing. So fast a quench leaves more disorder than a real glass has, and the composition may really crystallise or unmix.", "cell": "Number 3 of 6. One cell's values scatter about the glass's.", "atoms_in_the_cell": {"Hf": 23, "O": 66, "Zn": 2, "Zr": 9}, "structure": {"method": "A learned potential's quench, last relaxed in r²SCAN+rVV10 by our DFT code.", "cubic_cell_side_angstrom": 10.758, "positions_angstrom": {"Hf": [[1.34, 9.36, 9.66], [5.82, 8.1, 0.56], [1.34, 3.52, 2.02], [2.15, 6.24, 5.0], [7.75, 5.94, 9.38], [9.31, 2.01, 3.28], [4.38, 3.66, 3.85], [3.06, 0.72, 2.33], [8.86, 9.54, 3.16], [6.29, 2.97, 9.22], [10.08, 10.01, 5.83], [5.4, 9.88, 8.78], [1.44, 2.61, 5.05], [5.21, 2.12, 6.45], [5.31, 10.01, 3.88], [4.45, 4.72, 0.38], [10.35, 6.76, 7.48], [0.84, 1.23, 7.83], [2.87, 3.87, 7.98], [10.12, 4.02, 10.16], [3.84, 7.16, 7.81], [1.46, 6.16, 10.13], [9.64, 5.05, 4.87]], "O": [[6.03, 5.11, 9.82], [5.91, 2.97, 4.86], [2.84, 1.71, 7.99], [7.52, 2.24, 2.37], [2.66, 5.57, 6.9], [7.99, 6.1, 5.01], [7.11, 2.23, 7.32], [2.65, 7.95, 5.92], [7.78, 1.41, 10.39], [8.21, 3.93, 8.98], [1.21, 4.23, 9.27], [2.14, 2.03, 0.98], [4.41, 6.65, 1.04], [0.21, 9.37, 4.1], [4.97, 3.65, 7.77], [8.51, 5.13, 0.49], [10.19, 2.72, 0.94], [7.0, 10.14, 2.65], [1.35, 7.49, 8.55], [4.76, 8.85, 2.24], [8.24, 6.8, 7.68], [9.89, 8.06, 2.18], [9.44, 0.3, 1.87], [6.25, 9.97, 10.7], [3.17, 10.08, 3.94], [4.01, 5.53, 4.46], [5.07, 1.08, 3.01], [2.84, 2.39, 3.48], [9.73, 0.85, 7.02], [1.75, 10.18, 1.51], [10.09, 2.3, 8.99], [9.06, 0.44, 4.44], [9.6, 2.95, 5.18], [3.21, 4.33, 1.92], [5.98, 3.1, 0.56], [5.03, 7.92, 9.45], [1.29, 0.69, 5.68], [7.74, 7.69, 10.37], [10.08, 6.05, 9.43], [0.98, 3.09, 6.94], [1.33, 9.98, 7.6], [3.23, 10.0, 9.7], [1.09, 4.53, 4.13], [9.85, 8.65, 7.3], [1.07, 0.7, 9.81], [0.15, 6.59, 5.5], [9.05, 4.22, 3.07], [5.25, 1.17, 8.9], [4.36, 0.78, 0.77], [9.96, 9.75, 9.92], [4.78, 0.22, 5.75], [5.65, 8.11, 4.6], [1.36, 7.87, 0.4], [2.5, 7.24, 3.24], [8.4, 8.91, 5.05], [0.61, 5.05, 0.89], [0.52, 2.06, 3.25], [5.62, 4.8, 2.59], [9.65, 4.81, 6.9], [3.75, 3.28, 9.9], [3.33, 5.75, 9.47], [3.38, 3.09, 5.76], [6.98, 9.28, 7.71], [4.08, 9.17, 7.44], [6.83, 7.04, 2.05], [5.49, 6.68, 6.97]], "Zn": [[8.51, 9.04, 8.84], [8.69, 6.99, 1.26]], "Zr": [[4.85, 6.87, 3.07], [6.35, 0.9, 1.21], [2.85, 9.94, 6.02], [7.09, 7.56, 6.07], [9.69, 0.87, 10.7], [3.14, 1.3, 10.03], [7.39, 4.19, 1.92], [9.02, 2.82, 7.21], [1.2, 8.56, 2.45]]}}, "density": {"method": "The volume that VASP's r²SCAN+rVV10 gave after the learned potential's quench.", "known_error": "It was 4% from the measured density (root mean square) in 45 oxide glasses and dense films.", "g_per_cm3": 8.15}, "thermal_conductivity": {"method": "Calculated by the harmonic theory of Allen and Feldman, in r²SCAN+rVV10 without spin, by our plane-wave PAW DFT code. That relaxed the cell's atoms again at its volume, to 0.003 eV/Å, and found its force constants by perturbation theory, at 500 eV and Γ. They were interpolated to 4×4×4 wavevectors, with the long-ranged forces of the Born charges. A mode's diffusivity sums its couplings to the others by the heat flux, and we gave that sum's delta function a Gaussian's standard deviation of 1.1 meV, which is four spacings of the lower half of the modes. The modes have Bose–Einstein statistics, and the structure is frozen at every temperature. Anharmonicity, the long free paths of sound waves, any electrons' heat and a film's interfaces are left out.", "known_error": "It usually reads low, and it failed its check on films. For about 55 bulk oxide glasses at room temperature, it gave a median 0.8 of the measured value, and 0.65 to 1.1 for eight in ten. About a quarter of those were measured as diffusivities, which we multiplied by our own heat capacities. For 19 oxide and nitride films the median was 0.8 too, but that range was 0.5 to 1.6, and it predicted the changes between one laboratory's films no better than assuming none. In–Zn and In–Ga–Zn oxides read 0.45 to 0.75, and no oxide of Hf or Zr could be checked. Other temperatures are nearly unchecked, and the cold values can be much lower still, as Si₃N₄'s was at 100 K.", "cautions": ["Some of these results are doubtful; see the notes after them."], "at_300_k_w_per_m_k": 0.833, "along_x_y_and_z_at_300_k_w_per_m_k": [0.774, 0.87, 0.855], "by_temperature_w_per_m_k": {"100 K": 0.408, "150 K": 0.563, "200 K": 0.683, "250 K": 0.77, "300 K": 0.833, "400 K": 0.912, "500 K": 0.956, "600 K": 0.982}, "notes_on_the_results": {"cautions": ["In this cell, some interpolated modes away from Γ are imaginary, and are left out."]}}, "dielectric_response": {"method": "Perturbation theory in r²SCAN+rVV10 by our DFT code, on a shifted 2×2×2 mesh, with the ions' part from the harmonic modes at Γ. One soft mode can dominate that part in a cell.", "known_error": "These weren't themselves checked against measurements. In 356 oxide cells both constants were a median 2% above those of a method in VASP, whose static constant erred by about 25% against measured oxides. That one was 1.6 to 1.8 times too high for five of nine films with much La or Zr, and only 0.4 to 0.6 of the four highest measured constants, those of Nb₂O₅, SrTa₂O₆, LaLuO₃ and a bismuth borate.", "electronic_dielectric_constant": 4.44, "static_dielectric_constant": 20.0, "mean_born_charges_e": {"Hf": 4.97, "O": -2.51, "Zn": 2.21, "Zr": 5.2}}, "run_times": ["r²SCAN+rVV10 relaxation, perturbation theory with a field and Allen–Feldman sums in our DFT code (100 atoms): 792 s on 16 vCPUs (AMD EPYC)."]}